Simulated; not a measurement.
{"formula": "FeScF6", "space_group": "R-3", "property": "magnetic ground state among collinear orders", "method": {"name": "r²SCAN+U (U = 2.5 eV on Fe)", "program": "dft", "known_error": "On oxides and halides with a U in our tests, it told rightly whether a magnet has a net moment or is an antiferromagnet in 158 of 184, missed measured ordered moments by 0.3 μB on average, and gave an order to 10 of 11 that really have none. Its competing phases and elements may have used any of our builds. Put on one zero, their energies agreed within 0.13 meV per atom in nine of ten, but about one magnetic run in fifty ended in another state."}, "notes": ["The moments are spins alone, and a site's is that within a sphere whose radius is about 0.4 of its atom's shortest bond.", "In our tests on five chlorides and bromides, the gap in r²SCAN with a U was up to 1.5 eV too narrow. We have tested no fluoride, whose gap may be several eV too narrow."], "caution": "Some of these results are doubtful; see the notes after them.", "values": {"magnetic_order": "antiferromagnetic", "kind_of_order_is_decided_in_this_method": true, "net_moment_μB_per_formula_unit": 0.0, "site_moments_μB": {"Fe": [4.12, -4.12], "F": [0.08, -0.08]}, "list_of_orders": [{"order": "the ground state's order (spins opposed in none of the Fe–Fe pairs at 5.32 Å and all at 5.51 Å)", "energy_meV_per_magnetic_atom": -2.1}, {"order": "spins opposed in 2/3 of the Fe–Fe pairs at 5.32 Å and 1/3 at 5.51 Å", "energy_meV_per_magnetic_atom": -2.0}, {"order": "spins opposed in 2/3 of the Fe–Fe pairs at 5.32 Å and 2/3 at 5.51 Å", "energy_meV_per_magnetic_atom": -0.4}, {"order": "parallel spins", "energy_meV_per_magnetic_atom": 0}]}, "structure": {"cell": {"a": 5.321, "c": 13.725}, "sites": [["Fe", "3a", 0, 0, 0], ["Sc", "3b", 0, 0, 0.5], ["F", "18f", 0.0712, 0.3258, 0.0816]], "relaxed_in": "r²SCAN+U (U = 2.5 eV on Fe)", "starting_structure": "a calculated one from the Open Quantum Materials Database"}, "ground_state": {"method": "r²SCAN+U", "program": "dft", "energy_above_hull_meV_per_atom": 8}, "notes_on_the_results": {"notes": ["By their coarse meshes of k-points, the list's energies can be several meV off.", "Spins are parallel out to 5.32 Å, and opposed in all of the Fe–Fe pairs at 5.51 Å and in all at 7.66 Å. The spins form alternating (001) layers, 4.6 Å apart.", "This is the lowest state found from nine collinear starts. The list's distances and energies, per Fe, are from rougher runs with fewer k-points, on the structure relaxed from parallel spins. With the full k-points, and relaxed only where that promised a gain, this state lies 2.1 meV per Fe below parallel spins. Relaxing this order promised next to no gain, so its structure is the one to which the parallel start relaxed. The list leaves out the state without moments, which lies at +3559."]}}